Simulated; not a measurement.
{"formula": "Ca3Ir4Ge4", "space_group": "Immm", "property": "plasma frequency and Fermi velocity", "method": {"name": "r²SCAN", "program": "The DFT code and BoltzTraP2 26.3.1", "known_error": "In our tests on 28 metals, its plasma frequencies missed the measured ones by 13% in the median and were mostly too high, most of all in the magnets Fe and FeSn, at 1.7 and 2.6 times the measured."}, "notes": ["BoltzTraP2 interpolated the bands from 3338 irreducible k-points. The sums over the Fermi surface are at 300 K, without spin–orbit coupling. The plasma frequency is Drude's, unscreened. All electrons are taken to have one mean free path λ, which isn't calculated. Correlations that make electrons heavier are left out."], "values": {"plasma_frequency_eV": 3.54, "rms_fermi_velocity_1e5_m_per_s": 4.89, "resistivity_times_mean_free_path_1e-16_ohm_m2": 20.5, "lowest_plasma_frequency_eV": 2.13, "highest_plasma_frequency_eV": 4.79, "resistivity_times_mean_free_path_along_best_axis_1e-16_ohm_m2": 13.1, "resistivity_times_mean_free_path_along_worst_axis_1e-16_ohm_m2": 53.5}, "structure": {"cell": {"a": 4.099, "b": 4.191, "c": 25.069}, "sites": [["Ca", "2a", 0, 0, 0], ["Ca", "4j", 0.5, 0, 0.146], ["Ir", "4i", 0, 0, 0.2494], ["Ir", "4j", 0.5, 0, 0.4006], ["Ge", "4i", 0, 0, 0.4493], ["Ge", "4j", 0.5, 0, 0.3033]], "relaxed_in": "r²SCAN", "starting_structure": "a calculated one from the Alexandria database"}, "ground_state": {"method": "r²SCAN", "program": "dft", "energy_above_hull_meV_per_atom": 44, "magnetic_order": "none"}, "notes_on_the_results": {"notes": ["The plasma frequency is 4.79 eV along a, 3.20 along b and 2.13 along c, with a root mean square of 3.54. On their own k-mesh, these sums have 0.39 states per eV and atom at the Fermi level.", "The resistivity times λ is 13.1 × 10⁻¹⁶ Ω m² along a, 19.5 along b and 53.5 along c, with a harmonic mean of 20.5.", "The remaining notes are on the crystal's structure and ground state.", "The crystal lies 44 meV per atom above another structure of this formula, one from the Materials Project in space group I-43m."]}, "run_times": {"this_property": ["r²SCAN single point with band energies, 11 runs (11 atoms, 200 k-points): from 11 s (bands at 82 k-points) to 69 s (bands at 1,149 k-points) on 16 vCPUs, summing to 5.0 min.", "BoltzTraP2, band interpolation and Boltzmann transport, 4 runs (11 atoms, 8 bands): from 3 s (82 irreducible k-points) to 9 s (1,149 irreducible k-points) on 4 vCPUs (Intel Xeon), summing to 21 s.", "BoltzTraP2, band interpolation and Boltzmann transport (11 atoms, 8 bands, 3,338 irreducible k-points): 32 s on 32 vCPUs (AMD EPYC).", "Together these used 98 vCPU-minutes."]}}